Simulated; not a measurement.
{"formula": "K2La2PaSe6", "space_group": "C2/m", "property": "magnetic ordering temperature, exchange couplings and magnons", "method": {"name": "r²SCAN+rVV10 fit to collinear orders' energies, with a classical Monte Carlo", "program": "The DFT code and UppASD 6.0.2", "known_error": "Our tests had too few crystals with such spins to give its error."}, "notes": ["These values belong to the calculated collinear order, which may well not be the real one, and another order would have others.", "The couplings are from the energies of collinear orders, with the relaxed crystal held. 10 runs were made, in cells of up to 22 atoms. The k-meshes have 30 to 32 points.", "The Curie–Weiss temperature is much rougher than an ordering temperature, and can have the wrong sign where couplings compete.", "With the same couplings, quantum spins S would have mean-field and Curie–Weiss temperatures (S + 1)/S times as large as these classical ones.", "The remaining notes are on the crystal's structure and ground state.", "Few compounds of Pa have been made, so a missing competing phase is likelier than usual.", "A partly filled 5f shell has several states in r²SCAN, and a calculation can end in one that is up to 0.1 eV per atom above the lowest, with another gap and another ranking of the magnetic orders.", "r²SCAN puts the filled 5f levels of protactinium too high and the empty ones too low, so the real gap may be much wider than r²SCAN's.", "With spin–orbit coupling a gap in r²SCAN+rVV10 is usually too narrow, so it needn't be nearer the real one than the gap without.", "r²SCAN+rVV10 can choose the wrong magnetic order, or give one to a crystal that really has none."], "caution": "The crystal's structure or ground state is in some doubt; see the notes after the results.", "structure": {"cell": {"a": 7.56, "b": 12.969, "c": 8.001, "beta": 108.5}, "sites": [["K", "4g", 0, 0.1702, 0], ["La", "4h", 0, 0.3344, 0.5], ["Pa", "2c", 0, 0, 0.5], ["Se", "4i", 0.2456, 0, 0.2909], ["Se", "8j", 0.2296, 0.1608, 0.7089]], "relaxed_in": "r²SCAN+rVV10", "starting_structure": "a calculated one from the Alexandria database"}, "values": {"curie_temperature_K": null}, "ground_state": {"method": "r²SCAN+rVV10", "program": "dft", "energy_above_hull_meV_per_atom": 45, "magnetic_order": "ferromagnetic", "kind_of_order_is_decided_in_this_method": false}, "notes_on_the_results": {"notes": ["Because of the f moments of Pa, none of the figures below is given as a value.", "They are fitted to E = −Σ J e·e over pairs of unit vectors, so a positive J favours parallel spins. There are 4 couplings, out to 9.1 Å, which take in those of longer bonds. Of the couplings, 1 is too small to tell from none, and taken as none. The fit misses the energies by 0.01 meV per spin, where those energies span 1.5 meV per spin. The spins are Pa 1.0 μB, by the orders' net moments. Spin–orbit coupling is left out, and the functional describes the f moments of Pa badly, so what follows may be far from the truth.", "The chief couplings in meV, each with the first atom's number of such neighbours: Pa–Pa +0.37 (4 at 7.51 Å), +0.29 (2 at 7.56 Å), +0.02 (2 at 8.00 Å).", "All of one atom's couplings add up to: Pa +2.09 meV.", "In the model this order is stable against every small turn, so no spiral, canting or other order lies lower.", "In a classical Monte Carlo (UppASD) it orders at 4.9 K, against 8.1 K in mean field. The Curie–Weiss temperature is +8.1 K for these classical spins.", "Magnons, by UppASD's linear spin-wave theory without anisotropy: their band is 6.3 meV wide, and the stiffness D of ħω = Dq² is 20 meV Å², the geometric mean of three principal values that run from 2.5 to 62. That is an exchange stiffness A of 0.02 pJ/m.", "The remaining notes are on the crystal's structure and ground state.", "The ground state's moments on protactinium are the spins alone, without the orbital moments that spin–orbit coupling brings. The real moments on protactinium, and their order, may be quite different, or they may vanish.", "The magnetic order is undecided, since the lowest states are too close to rank with confidence. The spins lie 7.5 Å or more apart and hardly couple, so they would be paramagnetic at all but the lowest temperatures."]}, "run_times": {"this_property": ["r²SCAN+rVV10 single point, 10 runs (22 atoms, spin-polarised): from 25 s to 44 s (both of those: 32 k-points) on 16 vCPUs (Intel Xeon), summing to 6.0 min.", "UppASD, classical Heisenberg Monte Carlo temperature scan with the model's ground state and spin waves (1 spin and 4 couplings per cell, supercells of some thousands of spins): 16 s on 16 vCPUs (AMD EPYC).", "Together these used 1.7 vCPU-hours."]}}